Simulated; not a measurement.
{"formula": "Tl3LaPu2S6", "space_group": "C2/m", "property": "refractive index and optical absorption", "method": {"name": "r²SCAN+rVV10 by independent particles, moved to HSE06's gap, without excitons, local fields, phonons or spin–orbit coupling", "program": "dft", "known_error": "We have no test on magnets, and in our tests on 54 other crystals with direct gaps over 1.2 eV, it missed the refractive index measured below the gap by 3% on average."}, "notes": ["Spin–orbit coupling, which is left out, splits a partly filled f shell, and may change the gap and this spectrum markedly.", "The onsets share the error of HSE06's gap. We have no test on such magnets, and in our tests on four magnetic dioxides of actinides HSE06 missed the measured gap by 0.3 eV on average.", "The remaining notes are on the crystal's structure and ground state.", "A partly filled 5f shell has several states in r²SCAN, and a calculation can end in one that is up to 0.1 eV per atom above the lowest, with another gap and another ranking of the magnetic orders.", "r²SCAN puts the filled 5f levels of plutonium too high and the empty ones too low, so the real gap may be much wider than r²SCAN's.", "r²SCAN+rVV10 can choose the wrong magnetic order, or give one to a crystal that really has none."], "caution": "The crystal's structure or ground state is in some doubt; see the notes after the results.", "structure": {"cell": {"a": 7.212, "b": 12.459, "c": 7.739, "beta": 108.01}, "sites": [["Tl", "2a", 0, 0, 0], ["Tl", "4g", 0, 0.3343, 0], ["La", "2d", 0, 0.5, 0.5], ["Pu", "4h", 0, 0.1667, 0.5], ["S", "4i", 0.2255, 0, 0.702], ["S", "8j", 0.2394, 0.3289, 0.705]], "relaxed_in": "r²SCAN+rVV10", "starting_structure": "a calculated one from the Alexandria database"}, "values": {"refractive_index_at_long_wavelengths": 2.45, "electronic_permittivity": 6.01, "refractive_index_at_589_nm": 2.58, "refractive_index_at_589_nm_by_polarisation": {"perpendicular to the ab plane": 2.52, "along a": 2.6, "along b": 2.63}, "birefringence_at_long_wavelengths": 0.067, "birefringence_at_589_nm": 0.107, "abbe_number": null, "onset_of_direct_absorption_at_1_per_μm_eV": 2.73, "onset_above_band_gap_eV": 0.09, "onset_of_direct_absorption_at_10_per_μm_eV": 3.82, "direct_absorption_at_589_nm_per_μm": 0, "efficiency_of_an_ideal_solar_cell_0.5_μm_thick_by_direct_absorption_percent": 7.3}, "ground_state": {"method": "r²SCAN+rVV10", "program": "dft", "energy_above_hull_meV_per_atom": 4, "magnetic_order": "antiferromagnetic"}, "notes_on_the_results": {"notes": ["Every transition is moved up by 1.77 eV, which makes the least direct gap 2.70 eV, as in HSE06. The band gap in HSE06 is 2.65 eV, and without phonons nothing is absorbed between the two.", "The transition across r²SCAN+rVV10's least direct gap is forbidden or nearly so: its Kane energy 2|p|²/m is under 0.01 eV. The first transition at that point whose mean Kane energy is 1 eV or more lies 1.52 eV higher.", "The polarisations' onsets lie close together: their spread, from where one reaches 1 per μm to where all do, is 0.04 eV.", "Up to 10 eV, the mean ε₂, smoothed by 0.1 eV, has a peak of 12 at 6.3 eV.", "The mean index rises by 0.1252 from 656 to 486 nm, for an Abbe number of 12.6, which doesn't count, since the crystal absorbs at or near those wavelengths.", "Sunlight (AM1.5G) offers 4.5 mA/cm² above the band gap of 2.65 eV, of which a film 500 nm thick on a mirror, with no reflection at its front, absorbs 3.4 by direct transitions. With only the radiative loss of a perfect absorber with that gap, a film's efficiency would be 7.3%. That is as uncertain as the absorption near the edge.", "The shift exceeds the gap that it corrects, so the strength of the absorption near the edge is uncertain. Where that absorption is strong, the index is uncertain too, even at long wavelengths. In a magnet one shift for all transitions is crude, and those within an ion's own shell, which colour many such crystals, are missing. Its magnetic order, with its orbitals, has less symmetry than the given structure, and so adds to any difference between polarisations. Domains, or warmth, would average that part out. With Tl and Pu, spin–orbit coupling could lower the edge by anything from almost nothing to about 1.2 eV, and no value from this spectrum is corrected for that. If p, d or f levels of Tl and Pu form a band edge, spin–orbit coupling mixes them, which can brighten a weak or forbidden transition, though not one that parity forbids. r²SCAN+rVV10 misplaces the f levels of La and Pu, so the transitions from or to them are unreliable.", "The remaining notes are on the crystal's structure and ground state.", "The ground state's moments on plutonium are the spins alone, without the orbital moments that spin–orbit coupling brings. The real moments on plutonium, and their order, may be quite different, or they may vanish."]}, "run_times": {"this_property": ["HSE06 single point with band energies, 2 runs (48 atoms, 9 k-points, bands at 3 k-points, spin-polarised): 4.4 to 5.3 h each on 32 vCPUs (Intel Xeon).", "PBEsol+U single point, with its SCF unconverged (48 atoms, 4 k-points, spin-polarised): 7.5 min on 4 vCPUs (Intel Xeon).", "PBEsol+U single point (48 atoms, 4 k-points, spin-polarised): 5.4 min on 16 vCPUs (AMD EPYC).", "PBEsol+U single point (48 atoms, 4 k-points, spin-polarised): 92 s on 4 vCPUs (Intel Xeon).", "PBEsol+U search for the lowest filling of the orbitals (48 atoms, 4 k-points, spin-polarised, light settings): 3.9 min on 16 vCPUs (Intel Xeon).", "r²SCAN+rVV10 single point with independent-particle optics (48 atoms, 48 k-points, 378 empty bands, k·p interpolation between the k-points, spin-polarised): 2.7 h on 32 vCPUs (Intel Xeon).", "r²SCAN+rVV10 single point with independent-particle optics (48 atoms, 48 k-points, 1 k-point for the optics, 217 empty bands, spin-polarised): 15 min on 16 vCPUs (Intel Xeon).", "Together these used 405 vCPU-hours."]}}